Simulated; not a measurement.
{"formula": "Ca3Zn3In", "space_group": "C2/m", "property": "orbital make-up of the electronic states", "method": {"name": "r²SCAN, with Löwdin's projections of the states", "program": "our DFT code", "known_error": "In our tests on 61 crystals, our DFT code and VASP agreed within 0.05 eV on a centre and 1 point on a share nine times in ten, but another choice of orbitals often changes a share by 10 to 60% of itself, and typically moves a centre by 0.1 eV, or by 0.3 for an early metal's d and 0.7 for a metal's p."}, "notes": ["Our DFT code projects the states on free atoms' orbitals, made orthogonal by Löwdin's method, and our own script averages over energy, so counts and shares are approximate.", "A shell's centre is the mean energy of the middle 80% of its filled states, over all its element's atoms, and its marks are the means around their 10% and 90% points. Its count includes its share of the bonds, so a formally empty shell has one too.", "In our tests against measurement (in arXiv:1505.05245 and arXiv:2007.11150), r²SCAN put the d states of Zn and Cd 1.6 to 3.2 eV too high.", "Energies are from the Fermi level, and states are counted down to −17 eV. A shell may have gaps between its marks, so its centre is a mean and needn't be a level. Weight in a distant band can pull a mark far out, and the centre too.", "Densities of states are of both spins, and are converged to about 5%, except beside narrow peaks and in dips. Those at the Fermi level are averaged over about 0.1 eV, so beside a steep edge they take in its tail.", "The empty d shell of Ca is projected on for the shares, and not for the counts.", "The d shell of Ca is wide enough to take in part of the neighbours' states, so its weight at the Fermi level can be too high.", "These states are calculated without spin–orbit coupling, which would split In 5p."], "caution": "Some of these results are doubtful; see the notes after them.", "structure": {"cell": {"a": 11.354, "b": 4.455, "c": 14.917, "beta": 109.47}, "sites": [["Ca", "4i", 0.0259, 0, 0.3809], ["Ca", "4i", 0.1073, 0, 0.9227], ["Ca", "4i", 0.2459, 0, 0.2274], ["Zn", "4i", 0.3817, 0, 0.4601], ["Zn", "4i", 0.4047, 0, 0.9231], ["Zn", "4i", 0.4591, 0, 0.7701], ["In", "4i", 0.2561, 0, 0.5987]], "relaxed_in": "r²SCAN", "starting_structure": "a calculated one from the Alexandria database"}, "values": {"filled_shells": {"Zn 3d": {"electrons_per_atom": 10.0, "centre_eV": -7.34, "lower_mark_eV": -7.6, "upper_mark_eV": -7.1}, "In 5s": {"electrons_per_atom": 1.6, "centre_eV": -5.46, "lower_mark_eV": -8.0, "upper_mark_eV": -2.0}, "In 5p": {"electrons_per_atom": 3.4, "centre_eV": -2.07, "lower_mark_eV": -5.7, "upper_mark_eV": -0.4}}, "states_at_the_fermi_level_per_eV_per_atom": 0.64, "mean_states_per_eV_per_atom_in_ranges_from_the_fermi_level": {"−1.5 to 0 eV": 0.51, "−0.3 to 0 eV": 0.61, "0 to 0.3 eV": 0.63, "0 to 1.5 eV": 0.63}, "shares_at_the_fermi_level_percent": {"Ca 3d": 44, "In 5p": 13, "In 5s": 1, "the rest": 42}, "states_at_the_fermi_level_per_eV_per_atom_of_its_element": {"Ca 3d": 0.65, "Zn 3d": 0.007, "In 5s": 0.027, "In 5p": 0.59}}, "ground_state": {"method": "r²SCAN", "program": "our DFT code", "energy_above_hull_meV_per_atom": 57, "magnetic_order": "none"}, "notes_on_the_results": {"notes": ["Within 1.5 eV of the Fermi level the density of states, per eV and atom and averaged over about 0.1 eV, is highest (0.71) at +1.45 eV. Within 1.5 eV of the Fermi level it is lowest (0.35) at −1.35 eV.", "The rest of the states lies in shells that aren't named, such as most elements' outer s, or in no orbital, as between the atoms. At the Fermi level it is so large that the named shells are a poor description. Most metals' empty p shells aren't projected on, so their neighbours' counts and shares take in part of that weight."]}, "run_times": {"this_property": ["Our DFT code, r²SCAN single point with density of states, 2 runs (14 atoms, 9×9×9 k-mesh, 16×16×16 k-mesh for the density of states): 3.6 to 4.4 min each on 16 vCPUs (AMD EPYC).", "Of these, the runs added for the analysis of the shells (methods run: r²SCAN) used 58 vCPU-minutes.", "Of these, the runs added for the analysis of the Fermi level (methods run: r²SCAN) used 70 vCPU-minutes.", "A calculation may also rest on runs that weren't added for it."]}}